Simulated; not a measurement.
{"material": "amorphous Ba₀.₈Y₀.₂O₁.₁ on GaN", "family": "amorphous insulators on GaN and silicon carbide", "design": {"channel": "GaN", "host": "Ba", "guest": "Y", "share": 0.2, "nitrogen": 0}, "what": "one periodic stack of amorphous Ba₀.₈Y₀.₂O₁.₁ and GaN(0001), with two interfaces", "formula": "Ba40Ga120Y10H18N120O64", "method": "Quenched from the melt with the learned potential PET-MAD, and partly relaxed in r²SCAN with the channel's inner planes held. The barriers use this stack's line-up, HSE06 edges for the channel, and dielectric-dependent PBE0 edges for the vibrating glass. The channel is two mirrored halves, whose backs are capped with hydrogen and face each other across a gap.", "check_against_measurements": {"summary": "Barriers for holes were compared with 18 photoemission values from three groups, mostly of simple oxides on GaN. A change of insulator within one group's values was 0.63 eV off, against 1.03 eV for predicting no change, but among the metal oxides alone it was hardly better than predicting no change. Barriers for electrons failed the same check (1.6 eV off, no better than no change), and oxynitrides, the interface's own dipole and the other properties are unchecked.", "properties": {"barrier for holes": {"bar": "missed, with an error in a change of 0.63 eV, where 0.5 was allowed and predicting no change gives 1.03", "least_change_taken_as_resolved": "0.65 eV"}}, "failed": {"barrier for electrons": "an error in a change of 1.63 eV, against a bar of 0.50 and 1.60 for predicting no change"}}, "known_limit": "Against 12 measured cases on GaN and SiC, ten of this method's conduction edges were within about 0.8 eV, as often high as low. MgO's was about 3 eV too low, and that of an oxide of Al and Ti 1.5 eV too high. So a change in the barrier for electrons between insulators was no better than predicting none.", "caveats": ["By our own rule, a cell is partly crystallised if its cations' strongest Bragg peak is over half a perfect crystal's. Glassy ones have 0.15 to 0.4 of it, and some lie between.", "The hybrid's gaps of these glasses can miss those of real films by about 2 eV either way. Silica's is 9.9 eV against a measured 8.9 (Afanas'ev and Stesmans, 2000), and MgO's barriers on GaN are 2.3 eV for holes and 0.1 for electrons, against a measured 1.2 and 2.8 (Supardan and colleagues, 2019)."], "quench_ps": 13.8, "partly_crystallised": false, "strongest_bragg_peak_of_the_cations": 0.21, "barriers_ev": {"electrons": 1.304, "holes": -0.362}, "r2scan_gap_at_one_k_point_ev": 1.162, "largest_force_left_ev_angstrom": 0.09, "structure_from_learned_potential": {"lattice_angstrom": [[9.567, 5.524, 0.0], [-9.567, 5.524, 0.0], [0.0, 0.0, 56.978]], "sites_fractional": [["Ga", 0.9926, 0.5026, 0.495], ["Ga", 0.1767, 0.8351, 0.4946], ["Ga", 0.0077, 0.0016, 0.4824], ["Ga", 0.1543, 0.3245, 0.4947], ["Ga", 0.3334, 0.6585, 0.495], ["Ga", 0.339, 0.1761, 0.494], ["Ga", 0.5114, 0.5065, 0.4954], ["Ga", 0.6743, 0.8552, 0.4907], ["Ga", 0.4998, 0.9991, 0.4854], ["Ga", 0.6661, 0.3309, 0.4943], ["Ga", 0.8375, 0.6846, 0.4929], ["Ga", 0.8205, 0.1471, 0.4914], ["N", 0.1676, 0.6635, 0.4828], ["N", 0.3357, 0.0062, 0.4812], ["N", 0.1725, 0.1713, 0.4805], ["N", 0.3316, 0.4907, 0.4834], ["N", 0.4957, 0.8296, 0.4806], ["N", 0.5052, 0.3383, 0.4819], ["N", 0.6675, 0.6803, 0.4819], ["N", 0.843, 0.0022, 0.4774], ["N", 0.6668, 0.1673, 0.4803], ["N", 0.8285, 0.5068, 0.4825], ["N", 0.0114, 0.8356, 0.4803], ["N", 0.9876, 0.3285, 0.4831], ["Ga", 0.1669, 0.6655, 0.448], ["Ga", 0.331, 0.0008, 0.4465], ["Ga", 0.1714, 0.1717, 0.4459], ["Ga", 0.3338, 0.4986, 0.4483], ["Ga", 0.4982, 0.83, 0.446], ["Ga", 0.5014, 0.3348, 0.4477], ["Ga", 0.666, 0.6671, 0.4473], ["Ga", 0.8323, 0.0002, 0.4441], ["Ga", 0.6683, 0.1695, 0.4458], ["Ga", 0.8328, 0.5004, 0.4479], ["Ga", 0.001, 0.8295, 0.4457], ["Ga", 0.9992, 0.3338, 0.4479], ["N", 0.0, 0.5, 0.4356], ["N", 0.1667, 0.8333, 0.4356], ["N", 0.0, 0.0, 0.4356], ["N", 0.1667, 0.3333, 0.4356], ["N", 0.3333, 0.6667, 0.4356], ["N", 0.3333, 0.1667, 0.4356], ["N", 0.5, 0.5, 0.4356], ["N", 0.6667, 0.8333, 0.4356], ["N", 0.5, 0.0, 0.4356], ["N", 0.6667, 0.3333, 0.4356], ["N", 0.8333, 0.6667, 0.4356], ["N", 0.8333, 0.1667, 0.4356], ["Ga", 0.0, 0.5, 0.4013], ["Ga", 0.1667, 0.8333, 0.4013], ["Ga", 0.0, 0.0, 0.4013], ["Ga", 0.1667, 0.3333, 0.4013], ["Ga", 0.3333, 0.6667, 0.4013], ["Ga", 0.3333, 0.1667, 0.4013], ["Ga", 0.5, 0.5, 0.4013], ["Ga", 0.6667, 0.8333, 0.4013], ["Ga", 0.5, 0.0, 0.4013], ["Ga", 0.6667, 0.3333, 0.4013], ["Ga", 0.8333, 0.6667, 0.4013], ["Ga", 0.8333, 0.1667, 0.4013], ["N", 0.1667, 0.6667, 0.39], ["N", 0.3333, 1.0, 0.39], ["N", 0.1667, 0.1667, 0.39], ["N", 0.3333, 0.5, 0.39], ["N", 0.5, 0.8333, 0.39], ["N", 0.5, 0.3333, 0.39], ["N", 0.6667, 0.6667, 0.39], ["N", 0.8333, 1.0, 0.39], ["N", 0.6667, 0.1667, 0.39], ["N", 0.8333, 0.5, 0.39], ["N", 0.0, 0.8333, 0.39], ["N", 1.0, 0.3333, 0.39], ["Ga", 0.1667, 0.6667, 0.3557], ["Ga", 0.3333, 1.0, 0.3557], ["Ga", 0.1667, 0.1667, 0.3557], ["Ga", 0.3333, 0.5, 0.3557], ["Ga", 0.5, 0.8333, 0.3557], ["Ga", 0.5, 0.3333, 0.3557], ["Ga", 0.6667, 0.6667, 0.3557], ["Ga", 0.8333, 1.0, 0.3557], ["Ga", 0.6667, 0.1667, 0.3557], ["Ga", 0.8333, 0.5, 0.3557], ["Ga", 0.0, 0.8333, 0.3557], ["Ga", 1.0, 0.3333, 0.3557], ["N", 0.0, 0.5, 0.3444], ["N", 0.1667, 0.8333, 0.3444], ["N", 0.0, 0.0, 0.3444], ["N", 0.1667, 0.3333, 0.3444], ["N", 0.3333, 0.6667, 0.3444], ["N", 0.3333, 0.1667, 0.3444], ["N", 0.5, 0.5, 0.3444], ["N", 0.6667, 0.8333, 0.3444], ["N", 0.5, 0.0, 0.3444], ["N", 0.6667, 0.3333, 0.3444], ["N", 0.8333, 0.6667, 0.3444], ["N", 0.8333, 0.1667, 0.3444], ["Ga", 0.0, 0.5, 0.3101], ["Ga", 0.1667, 0.8333, 0.3101], ["Ga", 0.0, 0.0, 0.3101], ["Ga", 0.1667, 0.3333, 0.3101], ["Ga", 0.3333, 0.6667, 0.3101], ["Ga", 0.3333, 0.1667, 0.3101], ["Ga", 0.5, 0.5, 0.3101], ["Ga", 0.6667, 0.8333, 0.3101], ["Ga", 0.5, 0.0, 0.3101], ["Ga", 0.6667, 0.3333, 0.3101], ["Ga", 0.8333, 0.6667, 0.3101], ["Ga", 0.8333, 0.1667, 0.3101], ["N", 0.1667, 0.6667, 0.2989], ["N", 0.3333, 1.0, 0.2989], ["N", 0.1667, 0.1667, 0.2989], ["N", 0.3333, 0.5, 0.2989], ["N", 0.5, 0.8333, 0.2989], ["N", 0.5, 0.3333, 0.2989], ["N", 0.6667, 0.6667, 0.2989], ["N", 0.8333, 1.0, 0.2989], ["N", 0.6667, 0.1667, 0.2989], ["N", 0.8333, 0.5, 0.2989], ["N", 0.0, 0.8333, 0.2989], ["N", 1.0, 0.3333, 0.2989], ["H", 0.3333, 1.0, 0.281], ["H", 0.1667, 0.1667, 0.281], ["H", 0.3333, 0.5, 0.281], ["H", 0.5, 0.8333, 0.281], ["H", 0.6667, 0.6667, 0.281], ["H", 0.6667, 0.1667, 0.281], ["H", 0.8333, 0.5, 0.281], ["H", 0.0, 0.8333, 0.281], ["H", 1.0, 0.3333, 0.281], ["Ga", 0.9884, 0.4928, 0.9957], ["Ga", 0.1708, 0.8345, 0.9973], ["Ga", 0.9982, 0.9921, 0.9981], ["Ga", 0.1663, 0.3264, 0.9985], ["Ga", 0.3284, 0.6625, 0.9969], ["Ga", 0.3559, 0.1746, 0.001], ["Ga", 0.5021, 0.5083, 0.999], ["Ga", 0.6783, 0.861, 0.9991], ["Ga", 0.5011, 0.0, 0.0086], ["Ga", 0.6426, 0.3189, 0.0013], ["Ga", 0.8315, 0.6678, 0.0053], ["Ga", 0.8221, 0.1474, 0.0008], ["N", 0.1598, 0.6606, 0.0089], ["N", 0.3327, 0.9986, 0.0127], ["N", 0.1737, 0.1601, 0.0092], ["N", 0.33, 0.4994, 0.0103], ["N", 0.4974, 0.8289, 0.0111], ["N", 0.4996, 0.3479, 0.0141], ["N", 0.6691, 0.6816, 0.0097], ["N", 0.846, 0.0016, 0.0139], ["N", 0.6688, 0.1692, 0.013], ["N", 0.8205, 0.4919, 0.0096], ["N", 0.004, 0.8293, 0.0111], ["N", 0.9928, 0.3256, 0.0085], ["Ga", 0.1658, 0.6657, 0.0439], ["Ga", 0.3301, 0.9995, 0.0467], ["Ga", 0.1671, 0.1658, 0.0445], ["Ga", 0.3326, 0.4996, 0.0447], ["Ga", 0.499, 0.8288, 0.0461], ["Ga", 0.4996, 0.3353, 0.047], ["Ga", 0.6651, 0.6682, 0.0455], ["Ga", 0.8352, 0.9998, 0.0467], ["Ga", 0.6697, 0.1693, 0.0472], ["Ga", 0.8329, 0.4979, 0.0454], ["Ga", 0.0026, 0.8353, 0.0457], ["Ga", 0.9998, 0.3329, 0.0442], ["N", 0.0, 0.5, 0.0568], ["N", 0.1667, 0.8333, 0.0568], ["N", 0.0, 0.0, 0.0568], ["N", 0.1667, 0.3333, 0.0568], ["N", 0.3333, 0.6667, 0.0568], ["N", 0.3333, 0.1667, 0.0568], ["N", 0.5, 0.5, 0.0568], ["N", 0.6667, 0.8333, 0.0568], ["N", 0.5, 0.0, 0.0568], ["N", 0.6667, 0.3333, 0.0568], ["N", 0.8333, 0.6667, 0.0568], ["N", 0.8333, 0.1667, 0.0568], ["Ga", 0.0, 0.5, 0.0912], ["Ga", 0.1667, 0.8333, 0.0912], ["Ga", 0.0, 0.0, 0.0912], ["Ga", 0.1667, 0.3333, 0.0912], ["Ga", 0.3333, 0.6667, 0.0912], ["Ga", 0.3333, 0.1667, 0.0912], ["Ga", 0.5, 0.5, 0.0912], ["Ga", 0.6667, 0.8333, 0.0912], ["Ga", 0.5, 0.0, 0.0912], ["Ga", 0.6667, 0.3333, 0.0912], ["Ga", 0.8333, 0.6667, 0.0912], ["Ga", 0.8333, 0.1667, 0.0912], ["N", 0.1667, 0.6667, 0.1024], ["N", 0.3333, 1.0, 0.1024], ["N", 0.1667, 0.1667, 0.1024], ["N", 0.3333, 0.5, 0.1024], ["N", 0.5, 0.8333, 0.1024], ["N", 0.5, 0.3333, 0.1024], ["N", 0.6667, 0.6667, 0.1024], ["N", 0.8333, 1.0, 0.1024], ["N", 0.6667, 0.1667, 0.1024], ["N", 0.8333, 0.5, 0.1024], ["N", 0.0, 0.8333, 0.1024], ["N", 1.0, 0.3333, 0.1024], ["Ga", 0.1667, 0.6667, 0.1367], ["Ga", 0.3333, 1.0, 0.1367], ["Ga", 0.1667, 0.1667, 0.1367], ["Ga", 0.3333, 0.5, 0.1367], ["Ga", 0.5, 0.8333, 0.1367], ["Ga", 0.5, 0.3333, 0.1367], ["Ga", 0.6667, 0.6667, 0.1367], ["Ga", 0.8333, 1.0, 0.1367], ["Ga", 0.6667, 0.1667, 0.1367], ["Ga", 0.8333, 0.5, 0.1367], ["Ga", 0.0, 0.8333, 0.1367], ["Ga", 1.0, 0.3333, 0.1367], ["N", 0.0, 0.5, 0.148], ["N", 0.1667, 0.8333, 0.148], ["N", 0.0, 0.0, 0.148], ["N", 0.1667, 0.3333, 0.148], ["N", 0.3333, 0.6667, 0.148], ["N", 0.3333, 0.1667, 0.148], ["N", 0.5, 0.5, 0.148], ["N", 0.6667, 0.8333, 0.148], ["N", 0.5, 0.0, 0.148], ["N", 0.6667, 0.3333, 0.148], ["N", 0.8333, 0.6667, 0.148], ["N", 0.8333, 0.1667, 0.148], ["Ga", 0.0, 0.5, 0.1823], ["Ga", 0.1667, 0.8333, 0.1823], ["Ga", 0.0, 0.0, 0.1823], ["Ga", 0.1667, 0.3333, 0.1823], ["Ga", 0.3333, 0.6667, 0.1823], ["Ga", 0.3333, 0.1667, 0.1823], ["Ga", 0.5, 0.5, 0.1823], ["Ga", 0.6667, 0.8333, 0.1823], ["Ga", 0.5, 0.0, 0.1823], ["Ga", 0.6667, 0.3333, 0.1823], ["Ga", 0.8333, 0.6667, 0.1823], ["Ga", 0.8333, 0.1667, 0.1823], ["N", 0.1667, 0.6667, 0.1936], ["N", 0.3333, 1.0, 0.1936], ["N", 0.1667, 0.1667, 0.1936], ["N", 0.3333, 0.5, 0.1936], ["N", 0.5, 0.8333, 0.1936], ["N", 0.5, 0.3333, 0.1936], ["N", 0.6667, 0.6667, 0.1936], ["N", 0.8333, 1.0, 0.1936], ["N", 0.6667, 0.1667, 0.1936], ["N", 0.8333, 0.5, 0.1936], ["N", 0.0, 0.8333, 0.1936], ["N", 1.0, 0.3333, 0.1936], ["H", 0.3333, 1.0, 0.2115], ["H", 0.1667, 0.1667, 0.2115], ["H", 0.3333, 0.5, 0.2115], ["H", 0.5, 0.8333, 0.2115], ["H", 0.6667, 0.6667, 0.2115], ["H", 0.6667, 0.1667, 0.2115], ["H", 0.8333, 0.5, 0.2115], ["H", 0.0, 0.8333, 0.2115], ["H", 1.0, 0.3333, 0.2115], ["Ba", 0.444, 0.7752, 0.7768], ["O", 0.3287, 0.1852, 0.5258], ["Y", 0.4781, 0.8131, 0.6582], ["O", 0.2077, 0.8665, 0.5257], ["O", 0.994, 0.6209, 0.7371], ["Ba", 0.7006, 0.0566, 0.7151], ["Ba", 0.4862, 0.9874, 0.9539], ["O", 0.1722, 0.3117, 0.9666], ["O", 0.5557, 0.1454, 0.8654], ["O", 0.8031, 0.5013, 0.6485], ["O", 0.3273, 0.2306, 0.8009], ["O", 0.6667, 0.1942, 0.9241], ["Ba", 0.5287, 0.3367, 0.8882], ["O", 0.6642, 0.285, 0.7093], ["O", 0.0099, 0.4485, 0.6928], ["Ba", 0.1921, 0.096, 0.946], ["Ba", 0.0748, 0.9949, 0.5388], ["O", 0.3958, 0.2666, 0.6676], ["O", 0.4391, 0.7722, 0.5763], ["Y", 0.4685, 0.6282, 0.7035], ["O", 0.3752, 0.3895, 0.8642], ["O", 0.8583, 0.7377, 0.524], ["Ba", 0.165, 0.6821, 0.9355], ["Ba", 0.2569, 0.8149, 0.7158], ["O", 0.0649, 0.9479, 0.7655], ["Ba", 0.5551, 0.5168, 0.647], ["O", 0.2948, 0.5918, 0.7319], ["Y", 0.7277, 0.1314, 0.7816], ["O", 0.588, 0.1863, 0.5879], ["O", 0.6622, 0.6817, 0.683], ["O", 0.9059, 0.0783, 0.69], ["Ba", 0.8103, 0.8739, 0.9278], ["Ba", 0.361, 0.1709, 0.6058], ["Ba", 0.4576, 0.085, 0.5476], ["O", 0.3296, 0.3725, 0.5962], ["Ba", 0.1624, 0.2912, 0.8909], ["O", 0.9547, 0.9548, 0.9675], ["Ba", 0.4929, 0.1479, 0.823], ["O", 0.9586, 0.6029, 0.7971], ["O", 0.5517, 0.7312, 0.6294], ["Ba", 0.8389, 0.6009, 0.6938], ["O", 0.7163, 0.9985, 0.5157], ["Ba", 0.3599, 0.098, 0.7645], ["O", 0.2286, 0.494, 0.7925], ["O", 0.3446, 0.6682, 0.9648], ["Ba", 0.3958, 0.4604, 0.823], ["O", 0.3108, 0.091, 0.7199], ["O", 0.7125, 0.0113, 0.9763], ["Ba", 0.0522, 0.2227, 0.6055], ["Ba", 0.226, 0.9904, 0.6598], ["Ba", 0.0801, 0.5883, 0.6548], ["O", 0.3624, 0.6564, 0.5263], ["Ba", 0.0414, 0.0185, 0.7217], ["O", 0.5696, 0.9818, 0.8068], ["Ba", 0.6261, 0.9706, 0.6029], ["O", 0.0596, 0.8233, 0.6887], ["O", 0.5644, 0.523, 0.527], ["O", 0.9127, 0.3402, 0.7601], ["O", 0.9674, 0.5088, 0.5269], ["O", 0.5014, 0.2117, 0.9771], ["Ba", 0.139, 0.3044, 0.6755], ["O", 0.6633, 0.9693, 0.756], ["Ba", 0.5379, 0.6563, 0.883], ["Ba", 0.9371, 0.2625, 0.942], ["Ba", 0.7276, 0.9698, 0.8406], ["O", 0.3675, 0.3328, 0.9218], ["Ba", 0.895, 0.2621, 0.5466], ["O", 0.6929, 0.6001, 0.9087], ["Ba", 0.852, 0.7059, 0.8321], ["O", 0.9317, 0.9407, 0.8287], ["O", 0.1934, 0.013, 0.5763], ["O", 0.0127, 0.3434, 0.64], ["Ba", 0.7811, 0.2619, 0.6649], ["O", 0.1204, 0.2801, 0.7281], ["O", 0.5028, 0.4589, 0.7237], ["O", 0.2764, 0.8435, 0.7645], ["O", 0.9472, 0.4771, 0.9644], ["O", 0.6716, 0.3035, 0.5262], ["O", 0.8451, 0.9923, 0.5803], ["Y", 0.3366, 0.474, 0.9459], ["Y", 0.5729, 0.0383, 0.8958], ["Ba", 0.829, 0.9122, 0.658], ["O", 0.3012, 0.815, 0.6442], ["Ba", 0.6651, 0.4306, 0.943], ["O", 0.5252, 0.5112, 0.9675], ["Ba", 0.3228, 0.5919, 0.607], ["O", 0.3549, 0.5675, 0.6713], ["O", 0.898, 0.2257, 0.8087], ["Ba", 0.6121, 0.7791, 0.5469], ["Y", 0.0574, 0.7515, 0.7682], ["O", 0.6156, 0.243, 0.7802], ["O", 0.828, 0.5901, 0.5749], ["Y", 0.7752, 0.5311, 0.5396], ["O", 0.1751, 0.4647, 0.9214], ["Ba", 0.3119, 0.3978, 0.7549], ["Ba", 0.7353, 0.4259, 0.7501], ["Y", 0.0635, 0.4469, 0.7285], ["Ba", 0.3296, 0.3937, 0.5486], ["O", 0.211, 0.88, 0.9667], ["Ba", 0.1835, 0.6728, 0.5531], ["O", 0.3878, 0.8971, 0.9153], ["Y", 0.012, 0.4333, 0.7936], ["O", 0.6225, 0.6862, 0.8403], ["O", 0.4883, 0.8384, 0.6979], ["O", 0.0323, 0.4135, 0.58], ["O", 0.017, 0.0934, 0.9183], ["O", 0.1026, 0.2695, 0.5253], ["Ba", 0.9529, 0.8515, 0.5959], ["O", 0.6766, 0.9217, 0.8885], ["Ba", 0.0586, 0.1076, 0.7981], ["Ba", 0.8162, 0.4093, 0.6022], ["Y", 0.4672, 0.2758, 0.703], ["O", 0.0636, 0.0132, 0.632], ["O", 0.6586, 0.0168, 0.6493]]}, "structure_after_r2scan": {"lattice_angstrom": [[9.567, 5.524, 0.0], [-9.567, 5.524, 0.0], [0.0, 0.0, 56.978]], "sites_fractional": [["Ga", 0.9924, 0.5027, 0.4953], ["Ga", 0.1764, 0.8344, 0.4946], ["Ga", 0.0071, 0.0016, 0.4837], ["Ga", 0.1536, 0.3243, 0.4948], ["Ga", 0.3322, 0.6587, 0.4953], ["Ga", 0.3385, 0.1757, 0.4943], ["Ga", 0.5106, 0.5061, 0.4955], ["Ga", 0.6718, 0.8533, 0.4911], ["Ga", 0.5013, 0.9986, 0.4867], ["Ga", 0.6658, 0.3311, 0.4941], ["Ga", 0.8371, 0.6837, 0.4928], ["Ga", 0.8197, 0.1479, 0.4918], ["N", 0.1668, 0.663, 0.4826], ["N", 0.337, 0.0062, 0.4813], ["N", 0.1717, 0.1708, 0.4805], ["N", 0.3312, 0.4909, 0.4834], ["N", 0.4948, 0.8287, 0.4805], ["N", 0.5045, 0.338, 0.4818], ["N", 0.6672, 0.6799, 0.4818], ["N", 0.842, 0.0018, 0.478], ["N", 0.6666, 0.1674, 0.4801], ["N", 0.8286, 0.5068, 0.4823], ["N", 0.011, 0.8359, 0.4803], ["N", 0.9873, 0.3288, 0.483], ["Ga", 0.1667, 0.6654, 0.4482], ["Ga", 0.3318, 0.001, 0.4469], ["Ga", 0.1709, 0.1711, 0.4463], ["Ga", 0.3336, 0.4985, 0.4486], ["Ga", 0.4979, 0.8302, 0.4463], ["Ga", 0.5012, 0.3348, 0.4479], ["Ga", 0.6658, 0.6672, 0.4475], ["Ga", 0.8327, 0.0003, 0.4446], ["Ga", 0.6678, 0.1691, 0.4461], ["Ga", 0.8328, 0.5005, 0.448], ["Ga", 0.0012, 0.8303, 0.4461], ["Ga", 0.9988, 0.3339, 0.4481], ["N", 0.0, 0.5, 0.4356], ["N", 0.1667, 0.8333, 0.4356], ["N", 0.0, 0.0, 0.4356], ["N", 0.1667, 0.3333, 0.4356], ["N", 0.3333, 0.6667, 0.4356], ["N", 0.3333, 0.1667, 0.4356], ["N", 0.5, 0.5, 0.4356], ["N", 0.6667, 0.8333, 0.4356], ["N", 0.5, 0.0, 0.4356], ["N", 0.6667, 0.3333, 0.4356], ["N", 0.8333, 0.6667, 0.4356], ["N", 0.8333, 0.1667, 0.4356], ["Ga", 0.0, 0.5, 0.4013], ["Ga", 0.1667, 0.8333, 0.4013], ["Ga", 0.0, 0.0, 0.4013], ["Ga", 0.1667, 0.3333, 0.4013], ["Ga", 0.3333, 0.6667, 0.4013], ["Ga", 0.3333, 0.1667, 0.4013], ["Ga", 0.5, 0.5, 0.4013], ["Ga", 0.6667, 0.8333, 0.4013], ["Ga", 0.5, 0.0, 0.4013], ["Ga", 0.6667, 0.3333, 0.4013], ["Ga", 0.8333, 0.6667, 0.4013], ["Ga", 0.8333, 0.1667, 0.4013], ["N", 0.1667, 0.6667, 0.39], ["N", 0.3333, 1.0, 0.39], ["N", 0.1667, 0.1667, 0.39], ["N", 0.3333, 0.5, 0.39], ["N", 0.5, 0.8333, 0.39], ["N", 0.5, 0.3333, 0.39], ["N", 0.6667, 0.6667, 0.39], ["N", 0.8333, 1.0, 0.39], ["N", 0.6667, 0.1667, 0.39], ["N", 0.8333, 0.5, 0.39], ["N", 0.0, 0.8333, 0.39], ["N", 1.0, 0.3333, 0.39], ["Ga", 0.1667, 0.6667, 0.3557], ["Ga", 0.3333, 1.0, 0.3557], ["Ga", 0.1667, 0.1667, 0.3557], ["Ga", 0.3333, 0.5, 0.3557], ["Ga", 0.5, 0.8333, 0.3557], ["Ga", 0.5, 0.3333, 0.3557], ["Ga", 0.6667, 0.6667, 0.3557], ["Ga", 0.8333, 1.0, 0.3557], ["Ga", 0.6667, 0.1667, 0.3557], ["Ga", 0.8333, 0.5, 0.3557], ["Ga", 0.0, 0.8333, 0.3557], ["Ga", 1.0, 0.3333, 0.3557], ["N", 0.0, 0.5, 0.3444], ["N", 0.1667, 0.8333, 0.3444], ["N", 0.0, 0.0, 0.3444], ["N", 0.1667, 0.3333, 0.3444], ["N", 0.3333, 0.6667, 0.3444], ["N", 0.3333, 0.1667, 0.3444], ["N", 0.5, 0.5, 0.3444], ["N", 0.6667, 0.8333, 0.3444], ["N", 0.5, 0.0, 0.3444], ["N", 0.6667, 0.3333, 0.3444], ["N", 0.8333, 0.6667, 0.3444], ["N", 0.8333, 0.1667, 0.3444], ["Ga", 0.0, 0.5, 0.3101], ["Ga", 0.1667, 0.8333, 0.3101], ["Ga", 0.0, 0.0, 0.3101], ["Ga", 0.1667, 0.3333, 0.3101], ["Ga", 0.3333, 0.6667, 0.3101], ["Ga", 0.3333, 0.1667, 0.3101], ["Ga", 0.5, 0.5, 0.3101], ["Ga", 0.6667, 0.8333, 0.3101], ["Ga", 0.5, 0.0, 0.3101], ["Ga", 0.6667, 0.3333, 0.3101], ["Ga", 0.8333, 0.6667, 0.3101], ["Ga", 0.8333, 0.1667, 0.3101], ["N", 0.1667, 0.6667, 0.2989], ["N", 0.3333, 1.0, 0.2989], ["N", 0.1667, 0.1667, 0.2989], ["N", 0.3333, 0.5, 0.2989], ["N", 0.5, 0.8333, 0.2989], ["N", 0.5, 0.3333, 0.2989], ["N", 0.6667, 0.6667, 0.2989], ["N", 0.8333, 1.0, 0.2989], ["N", 0.6667, 0.1667, 0.2989], ["N", 0.8333, 0.5, 0.2989], ["N", 0.0, 0.8333, 0.2989], ["N", 1.0, 0.3333, 0.2989], ["H", 0.3333, 1.0, 0.281], ["H", 0.1667, 0.1667, 0.281], ["H", 0.3333, 0.5, 0.281], ["H", 0.5, 0.8333, 0.281], ["H", 0.6667, 0.6667, 0.281], ["H", 0.6667, 0.1667, 0.281], ["H", 0.8333, 0.5, 0.281], ["H", 0.0, 0.8333, 0.281], ["H", 1.0, 0.3333, 0.281], ["Ga", 0.9889, 0.4938, 0.9958], ["Ga", 0.1707, 0.8346, 0.9975], ["Ga", 0.9956, 0.9896, 0.9981], ["Ga", 0.165, 0.3256, 0.9984], ["Ga", 0.3283, 0.6617, 0.9967], ["Ga", 0.3557, 0.1747, 0.0007], ["Ga", 0.5003, 0.5069, 0.9989], ["Ga", 0.6786, 0.8604, 0.9988], ["Ga", 0.5021, 0.001, 0.0074], ["Ga", 0.6439, 0.3206, 0.0009], ["Ga", 0.832, 0.6693, 0.0045], ["Ga", 0.8217, 0.1481, 0.0007], ["N", 0.1605, 0.6609, 0.0091], ["N", 0.3339, 0.9993, 0.0125], ["N", 0.1726, 0.1591, 0.009], ["N", 0.3289, 0.4983, 0.0103], ["N", 0.4976, 0.8293, 0.0108], ["N", 0.4996, 0.3474, 0.014], ["N", 0.6683, 0.6806, 0.0096], ["N", 0.8447, 0.0018, 0.0138], ["N", 0.6688, 0.17, 0.0129], ["N", 0.8209, 0.4934, 0.0097], ["N", 0.0041, 0.8291, 0.0114], ["N", 0.9928, 0.3259, 0.0087], ["Ga", 0.1659, 0.6657, 0.0438], ["Ga", 0.3307, 0.9995, 0.0464], ["Ga", 0.1671, 0.1655, 0.0442], ["Ga", 0.3323, 0.4995, 0.0445], ["Ga", 0.4989, 0.8293, 0.0457], ["Ga", 0.4995, 0.3353, 0.0467], ["Ga", 0.6651, 0.6683, 0.0451], ["Ga", 0.8351, 0.9999, 0.0466], ["Ga", 0.6692, 0.1691, 0.0469], ["Ga", 0.8325, 0.4981, 0.0451], ["Ga", 0.0024, 0.8348, 0.0456], ["Ga", 0.9996, 0.3327, 0.0441], ["N", 0.0, 0.5, 0.0568], ["N", 0.1667, 0.8333, 0.0568], ["N", 0.0, 0.0, 0.0568], ["N", 0.1667, 0.3333, 0.0568], ["N", 0.3333, 0.6667, 0.0568], ["N", 0.3333, 0.1667, 0.0568], ["N", 0.5, 0.5, 0.0568], ["N", 0.6667, 0.8333, 0.0568], ["N", 0.5, 0.0, 0.0568], ["N", 0.6667, 0.3333, 0.0568], ["N", 0.8333, 0.6667, 0.0568], ["N", 0.8333, 0.1667, 0.0568], ["Ga", 0.0, 0.5, 0.0912], ["Ga", 0.1667, 0.8333, 0.0912], ["Ga", 0.0, 0.0, 0.0912], ["Ga", 0.1667, 0.3333, 0.0912], ["Ga", 0.3333, 0.6667, 0.0912], ["Ga", 0.3333, 0.1667, 0.0912], ["Ga", 0.5, 0.5, 0.0912], ["Ga", 0.6667, 0.8333, 0.0912], ["Ga", 0.5, 0.0, 0.0912], ["Ga", 0.6667, 0.3333, 0.0912], ["Ga", 0.8333, 0.6667, 0.0912], ["Ga", 0.8333, 0.1667, 0.0912], ["N", 0.1667, 0.6667, 0.1024], ["N", 0.3333, 1.0, 0.1024], ["N", 0.1667, 0.1667, 0.1024], ["N", 0.3333, 0.5, 0.1024], ["N", 0.5, 0.8333, 0.1024], ["N", 0.5, 0.3333, 0.1024], ["N", 0.6667, 0.6667, 0.1024], ["N", 0.8333, 1.0, 0.1024], ["N", 0.6667, 0.1667, 0.1024], ["N", 0.8333, 0.5, 0.1024], ["N", 0.0, 0.8333, 0.1024], ["N", 1.0, 0.3333, 0.1024], ["Ga", 0.1667, 0.6667, 0.1367], ["Ga", 0.3333, 1.0, 0.1367], ["Ga", 0.1667, 0.1667, 0.1367], ["Ga", 0.3333, 0.5, 0.1367], ["Ga", 0.5, 0.8333, 0.1367], ["Ga", 0.5, 0.3333, 0.1367], ["Ga", 0.6667, 0.6667, 0.1367], ["Ga", 0.8333, 1.0, 0.1367], ["Ga", 0.6667, 0.1667, 0.1367], ["Ga", 0.8333, 0.5, 0.1367], ["Ga", 0.0, 0.8333, 0.1367], ["Ga", 1.0, 0.3333, 0.1367], ["N", 0.0, 0.5, 0.148], ["N", 0.1667, 0.8333, 0.148], ["N", 0.0, 0.0, 0.148], ["N", 0.1667, 0.3333, 0.148], ["N", 0.3333, 0.6667, 0.148], ["N", 0.3333, 0.1667, 0.148], ["N", 0.5, 0.5, 0.148], ["N", 0.6667, 0.8333, 0.148], ["N", 0.5, 0.0, 0.148], ["N", 0.6667, 0.3333, 0.148], ["N", 0.8333, 0.6667, 0.148], ["N", 0.8333, 0.1667, 0.148], ["Ga", 0.0, 0.5, 0.1823], ["Ga", 0.1667, 0.8333, 0.1823], ["Ga", 0.0, 0.0, 0.1823], ["Ga", 0.1667, 0.3333, 0.1823], ["Ga", 0.3333, 0.6667, 0.1823], ["Ga", 0.3333, 0.1667, 0.1823], ["Ga", 0.5, 0.5, 0.1823], ["Ga", 0.6667, 0.8333, 0.1823], ["Ga", 0.5, 0.0, 0.1823], ["Ga", 0.6667, 0.3333, 0.1823], ["Ga", 0.8333, 0.6667, 0.1823], ["Ga", 0.8333, 0.1667, 0.1823], ["N", 0.1667, 0.6667, 0.1936], ["N", 0.3333, 1.0, 0.1936], ["N", 0.1667, 0.1667, 0.1936], ["N", 0.3333, 0.5, 0.1936], ["N", 0.5, 0.8333, 0.1936], ["N", 0.5, 0.3333, 0.1936], ["N", 0.6667, 0.6667, 0.1936], ["N", 0.8333, 1.0, 0.1936], ["N", 0.6667, 0.1667, 0.1936], ["N", 0.8333, 0.5, 0.1936], ["N", 0.0, 0.8333, 0.1936], ["N", 1.0, 0.3333, 0.1936], ["H", 0.3333, 1.0, 0.2115], ["H", 0.1667, 0.1667, 0.2115], ["H", 0.3333, 0.5, 0.2115], ["H", 0.5, 0.8333, 0.2115], ["H", 0.6667, 0.6667, 0.2115], ["H", 0.6667, 0.1667, 0.2115], ["H", 0.8333, 0.5, 0.2115], ["H", 0.0, 0.8333, 0.2115], ["H", 1.0, 0.3333, 0.2115], ["Ba", 0.4473, 0.7688, 0.7765], ["O", 0.3263, 0.1839, 0.5259], ["Y", 0.4868, 0.814, 0.6598], ["O", 0.2076, 0.8644, 0.5255], ["O", 0.9973, 0.6199, 0.7391], ["Ba", 0.711, 0.0628, 0.7164], ["Ba", 0.4826, 0.9887, 0.9531], ["O", 0.1647, 0.3065, 0.9666], ["O", 0.5417, 0.1508, 0.8662], ["O", 0.8068, 0.4953, 0.6484], ["O", 0.3369, 0.2277, 0.8011], ["O", 0.661, 0.1894, 0.924], ["Ba", 0.5133, 0.3386, 0.8869], ["O", 0.6723, 0.2908, 0.7111], ["O", 0.0212, 0.463, 0.6943], ["Ba", 0.1776, 0.0869, 0.9453], ["Ba", 0.0735, 0.9911, 0.5397], ["O", 0.3945, 0.2716, 0.67], ["O", 0.4326, 0.7577, 0.5773], ["Y", 0.4818, 0.6365, 0.7061], ["O", 0.3566, 0.3931, 0.865], ["O", 0.8577, 0.7366, 0.5237], ["Ba", 0.1605, 0.6797, 0.9359], ["Ba", 0.263, 0.814, 0.7165], ["O", 0.0712, 0.9463, 0.766], ["Ba", 0.5666, 0.5201, 0.6507], ["O", 0.3029, 0.5952, 0.7337], ["Y", 0.7366, 0.1225, 0.7828], ["O", 0.5799, 0.1772, 0.5876], ["O", 0.6745, 0.6867, 0.6857], ["O", 0.9166, 0.0873, 0.6903], ["Ba", 0.788, 0.8689, 0.9276], ["Ba", 0.3431, 0.1514, 0.6055], ["Ba", 0.4574, 0.0818, 0.5477], ["O", 0.3104, 0.3529, 0.5945], ["Ba", 0.1456, 0.2857, 0.8908], ["O", 0.9403, 0.9378, 0.9682], ["Ba", 0.4859, 0.1252, 0.8228], ["O", 0.9629, 0.5951, 0.7982], ["O", 0.5553, 0.7269, 0.6305], ["Ba", 0.8489, 0.5987, 0.6973], ["O", 0.7052, 0.9968, 0.5154], ["Ba", 0.367, 0.0977, 0.7644], ["O", 0.2357, 0.4931, 0.7933], ["O", 0.3411, 0.6644, 0.9648], ["Ba", 0.3977, 0.4549, 0.8229], ["O", 0.316, 0.0893, 0.7202], ["O", 0.7102, 0.0123, 0.9763], ["Ba", 0.0422, 0.2198, 0.6067], ["Ba", 0.2302, 0.9956, 0.6614], ["Ba", 0.083, 0.5979, 0.6555], ["O", 0.3594, 0.6575, 0.5264], ["Ba", 0.0473, 0.0196, 0.7221], ["O", 0.5821, 0.9712, 0.8081], ["Ba", 0.6158, 0.9619, 0.6042], ["O", 0.0642, 0.8242, 0.6895], ["O", 0.5631, 0.5224, 0.5267], ["O", 0.9196, 0.3355, 0.7617], ["O", 0.967, 0.5096, 0.5269], ["O", 0.5026, 0.212, 0.9769], ["Ba", 0.1559, 0.3183, 0.6779], ["O", 0.6685, 0.9645, 0.7565], ["Ba", 0.5278, 0.6569, 0.8819], ["Ba", 0.9267, 0.2594, 0.9418], ["Ba", 0.7387, 0.9549, 0.8406], ["O", 0.3547, 0.323, 0.9222], ["Ba", 0.8911, 0.2613, 0.5473], ["O", 0.6767, 0.6019, 0.9101], ["Ba", 0.8586, 0.6861, 0.8337], ["O", 0.9408, 0.9217, 0.8295], ["O", 0.1836, 0.9868, 0.5758], ["O", 0.0312, 0.3579, 0.6408], ["Ba", 0.7989, 0.2638, 0.666], ["O", 0.1283, 0.2855, 0.7277], ["O", 0.5087, 0.4593, 0.7258], ["O", 0.2818, 0.8439, 0.7655], ["O", 0.9468, 0.4783, 0.9648], ["O", 0.6708, 0.3036, 0.5258], ["O", 0.8344, 0.9846, 0.5789], ["Y", 0.3283, 0.468, 0.9456], ["Y", 0.5654, 0.0395, 0.8951], ["Ba", 0.8384, 0.9135, 0.6598], ["O", 0.313, 0.8226, 0.6458], ["Ba", 0.653, 0.4256, 0.9419], ["O", 0.517, 0.5069, 0.9674], ["Ba", 0.3251, 0.5802, 0.6094], ["O", 0.3721, 0.5774, 0.6735], ["O", 0.9101, 0.2165, 0.8095], ["Ba", 0.6136, 0.7818, 0.5484], ["Y", 0.0635, 0.7502, 0.7699], ["O", 0.6203, 0.229, 0.7818], ["O", 0.817, 0.5861, 0.5748], ["Y", 0.7723, 0.5299, 0.5396], ["O", 0.1667, 0.4616, 0.9217], ["Ba", 0.3133, 0.394, 0.756], ["Ba", 0.7398, 0.4204, 0.7529], ["Y", 0.0698, 0.4499, 0.73], ["Ba", 0.3265, 0.3958, 0.549], ["O", 0.2098, 0.8784, 0.9669], ["Ba", 0.1819, 0.6741, 0.5547], ["O", 0.3823, 0.8959, 0.9151], ["Y", 0.018, 0.4264, 0.7951], ["O", 0.6281, 0.6693, 0.8415], ["O", 0.4999, 0.8445, 0.6993], ["O", 0.0207, 0.4098, 0.5804], ["O", 0.0013, 0.0897, 0.9191], ["O", 0.099, 0.2681, 0.525], ["Ba", 0.9393, 0.8429, 0.5964], ["O", 0.6679, 0.9218, 0.8878], ["Ba", 0.0683, 0.0984, 0.8], ["Ba", 0.8062, 0.4062, 0.6032], ["Y", 0.4737, 0.2786, 0.7047], ["O", 0.0685, 0.0111, 0.6307], ["O", 0.6704, 0.0168, 0.6495]]}, "definitions": "The barrier for holes is the channel's valence edge less the insulator's, and that for electrons is the insulator's conduction edge less the channel's. By our own rule, the glass's valence edge passes over one filled level for every 20 anions, which in oxides usually puts it 0.2 to 0.7 eV under the highest, and with nitrogen can put it further. Its conduction edge passes over up to as many empty levels that are spread over fewer than ten atoms.", "run_times": ["r²SCAN and HSE06 on the channel's crystal (4 atoms): 11 s on 16 vCPUs (Intel Xeon).", "melt, quench and vibrations of the glass with PET-MAD, 6 runs (84 atoms): 1,145 to 1,856 s each on 4 vCPUs (AMD EPYC).", "r²SCAN relaxation of the glass in the DFT code, 6 runs (84 atoms): 411 to 966 s each on 16 vCPUs (Intel Xeon).", "levels of the glass in the DFT code, once with HSE06 and twice with dielectric-dependent PBE0, 6 runs (84 atoms): 288 to 1,102 s each on 16 vCPUs (Intel Xeon).", "melt and quench of the insulator on the channel with PET-MAD, 10 runs (282 atoms): 935 to 1,796 s each on 16 vCPUs (AMD EPYC, Intel Xeon).", "r²SCAN relaxation of the stack in the DFT code, 10 runs (372 atoms): 709 to 2,861 s each on 16 vCPUs (Intel Xeon)."]}